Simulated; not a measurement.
{"formula": "Fe(NH3)3F3", "space_group": "P2_1/c", "property": "magnetic ground state among collinear orders", "method": {"name": "r²SCAN+U+rVV10 (U = 2.5 eV on Fe)", "program": "dft", "known_error": "On oxides and halides with a U in our tests, it told rightly whether a magnet has a net moment or is an antiferromagnet in 158 of 184, missed measured ordered moments by 0.3 μB on average, and gave an order to 10 of 11 that really have none. Its competing phases and elements may have used any of our builds. Put on one zero, their energies agreed within 0.13 meV per atom in nine of ten, but about one magnetic run in fifty ended in another state."}, "notes": ["The moments are spins alone, and a site's is that within a sphere whose radius is about 0.4 of its atom's shortest bond.", "A label such as F1 counts that element's sites, in the structure's order.", "In our tests on oxides, the gap in r²SCAN with a U missed measured ones by 0.5 eV on average, and was about as often too wide as too narrow."], "caution": "Some of these results are doubtful; see the notes after them.", "values": {"magnetic_order": "antiferromagnetic", "kind_of_order_is_decided_in_this_method": true, "net_moment_μB_per_formula_unit": 0.0, "site_moments_μB": {"Fe": [4.01, -4.01], "F1": [0.11, -0.11], "F2": [0.09, -0.09], "F3": [0.1, -0.1]}, "list_of_orders": [{"order": "the ground state's order (spins opposed in all of the Fe–Fe pairs at 5.23 Å, none at 5.33 Å and all at 5.36 Å)", "energy_meV_per_magnetic_atom": -4.3}, {"order": "spins opposed in all of the Fe–Fe pairs at 5.23 Å, all at 5.33 Å and none at 5.36 Å", "energy_meV_per_magnetic_atom": -4.3}, {"order": "spins opposed in none of the Fe–Fe pairs at 5.23 Å, none at 5.33 Å and all at 5.36 Å", "energy_meV_per_magnetic_atom": -2.7}, {"order": "spins opposed in all of the Fe–Fe pairs at 5.23 Å, all at 5.33 Å and all at 5.36 Å", "energy_meV_per_magnetic_atom": -2.7}, {"order": "parallel spins", "energy_meV_per_magnetic_atom": 0}]}, "structure": {"cell": {"a": 7.245, "b": 9.496, "c": 10.463, "beta": 132.38}, "sites": [["Fe", "4e", 0.2257, 0.2471, 0.3531], ["N", "4e", 0.0701, 0.6593, 0.1705], ["N", "4e", 0.2113, 0.066, 0.2278], ["N", "4e", 0.4689, 0.6842, 0.6188], ["H", "4e", 0.0318, 0.6692, 0.0572], ["H", "4e", 0.0446, 0.0138, 0.1575], ["H", "4e", 0.0855, 0.5536, 0.1936], ["H", "4e", 0.2389, 0.706, 0.2662], ["H", "4e", 0.2366, 0.0882, 0.1449], ["H", "4e", 0.3191, 0.7498, 0.5365], ["H", "4e", 0.3462, 0.5051, 0.8167], ["H", "4e", 0.4118, 0.5853, 0.5665], ["H", "4e", 0.4894, 0.1807, 0.7663], ["F", "4e", 0.0077, 0.6564, 0.8652], ["F", "4e", 0.2494, 0.0844, 0.9684], ["F", "4e", 0.4625, 0.1604, 0.5775]], "relaxed_in": "r²SCAN+U+rVV10 (U = 2.5 eV on Fe)", "starting_structure": "a calculated one from the Materials Project"}, "ground_state": {"method": "r²SCAN+U+rVV10", "program": "dft", "energy_above_hull_meV_per_atom": 0}, "notes_on_the_results": {"notes": ["By their coarse meshes of k-points, the list's energies can be several meV off.", "The lowest calculated mixture of competing phases rests on the fitted energy of Fe, with which that metal's compounds are usually off by 0.1 eV for each of its atoms, and seldom by over 0.3. Alloys and other metal-rich compounds of Fe are left out in r²SCAN+U+rVV10, and one of them might lower the mixture.", "Spins are opposed in all of the Fe–Fe pairs at 5.23 Å and in none at 5.33 Å. The spins form (1 0 −1) layers 1.8 Å apart, two up and two down.", "This is the lowest state found from 14 collinear starts. The list's distances and energies, per Fe, are from rougher runs with fewer k-points, on the structure relaxed from parallel spins. With the full k-points, and relaxed only where that promised a gain, this state lies 4.3 meV per Fe below parallel spins. Relaxing this order promised next to no gain, so its structure is the one to which the parallel start relaxed. The list leaves out further states, from −2.6 up."]}}